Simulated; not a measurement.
{"molecule": "SiMe2(CF3)", "what": "The cross section and rate for the ionisation of dimethyl(trifluoromethyl)silicon by electrons, with its polarisability, in the gas", "formula": "C3H6F3Si", "ligands": {"Me": "methyl", "CF3": "trifluoromethyl"}, "about": "Each species is calculated as one molecule in vacuum, in its lowest form found. Molecules are chosen to fill series, and some have never been made.", "series": ["The ions of MMe2(CF3), in the gas", "The ions of Si(CF3)X2, in the gas", "The ions of SiMe2X, in the gas", "The ions of SiMeₙ(CF3), in the gas", "The ions of SiMe₃₋ₙ(CF3)ₙ, in the gas"], "method": {"structure": "The lowest form found of the neutral, a doublet, from starts that the learned potential OrbMol-v2 proposed. It was relaxed in ωB97X-D3(BJ), in PySCF.", "cross_section": "The binary-encounter-Bethe (BEB) model of Kim and Rudd (Phys. Rev. A 50, 3954), a formula with no fitted constant, on the binding and kinetic energies of Hartree–Fock orbitals from PySCF 2.15.1. Those are in def2-TZVP. The level with the largest share (96%) of the orbital that ωB97X-D3(BJ)'s ion lacks is moved to ωB97M-V's vertical ionisation energy, as is any that lies above that, and the others keep Hartree–Fock's energies, which are often too deep. The rates depend strongly on those levels, so they're rougher than the peak. It's the total over all the ions that a collision gives, but leaves out excitation followed by autoionisation. Orbitals of like energies are listed together. Atoms beyond Ne have that basis uncontracted, and SBKJC core potentials, after Huo and Kim (Chem. Phys. Lett. 319, 576). Ionisation from those cores is left out.", "on_G₀W₀'s_levels": "The same sum, on ωB97X-D3(BJ)'s orbitals in that basis, with their binding energies from PySCF's G₀W₀ (density-fitted, by analytic continuation), and with no level moved. Each estimates a band of the photoelectron spectrum, without spin–orbit coupling, though beyond about 20 eV a real band often breaks up into satellites. Levels that DFT puts deeper than 40 eV only keep DFT's energies, and are marked so. A level's make-up is Löwdin's, in the free atoms' orbitals. Each spin has levels of its own, which only roughly stand for the ion's multiplets.", "dipole_and_polarisability": "ωB97M-V without its VV10 term, in PySCF, with all electrons in x2c-TZVPPall and diffuse functions. The polarisability is the electronic part alone, from the dipole in small static fields."}, "checks_against_measurements": ["On 13 measured peak cross sections of main-group molecules (etchants, CO2 and halides of Si, Ga, Ge and Sn), BEB on Hartree–Fock's levels is off by a mean of 1.54 Å² (20.6%), and it misses the limits that were set beforehand (20% in values, 50% in their differences, and 85% of those with the right sign). Its mean signed error is -9.8%, and its largest is 3.71 Å². Its differences between related molecules are 38% off, and 10 of the 11 that are clearly not zero have the right sign. On those 13, BEB on G₀W₀'s levels is off by 22.7%, and misses the limits too. On 7 more (alcohols, oxides of nitrogen and C2H2), which are too few to judge, the two are off by 12.5% and 20.6%, or 16.1% and 19.5% with a rough value for SiMe4.", "The rates, and the cross sections away from the peak, aren't checked.", "On 240 measured photoelectron bands up to 20 eV, of 50 small closed-shell molecules with no metal (matched in order), G₀W₀ is off by a mean of 0.24 eV (1.6%) and at most 1.0 eV, which passes the limit of 3% that was set beforehand. On 58 measured first bands of closed shells, many with heavy atoms, G₀W₀ is off by a mean of 0.15 eV (1.3%) and at most 0.5 eV, which passes the limit of 3% that was set beforehand. Radicals' aren't checked.", "On 16 measured polarisabilities (of hydrides, halides, three metallocenes and OsO4), ωB97M-V is off by a mean of 0.31 Å³ (3.6%), which passes the limit of 6% that was set beforehand, as do its trends. It had no case like this one, so this counts as unchecked."], "vertical_ionisation_energy_eV": {"ωB97M-V": 8.2, "PBE0-D3(BJ)": 8.37, "r²SCAN-D4": 8.37, "B2GP-PLYP-D3(BJ)": 8.34, "CCSD(T)": 8.39}, "Hartree–Fock_orbitals_[binding_eV,kinetic_eV,electrons]": [[9.4, 19.9, 1, "moved to the ionisation energy"], [12.5, 27.9, 1], [12.8, 28.0, 1], [12.9, 49.3, 2], [15.3, 26.4, 4], [15.8, 26.2, 4], [16.8, 37.3, 1], [17.2, 94.0, 2], [17.6, 75.5, 1], [17.6, 90.1, 3], [17.7, 50.8, 1], [18.8, 84.3, 4], [21.7, 75.2, 4], [21.9, 57.6, 2], [25.8, 33.2, 2], [25.8, 69.8, 2], [26.8, 35.6, 2], [43.9, 105.5, 4], [46.3, 91.9, 2], [305.5, 435.9, 4], [312.2, 436.5, 2], [716.2, 1013.4, 6]], "BEB_cross_section_Å²": {"10 eV": 0.257, "12 eV": 0.522, "15 eV": 1.14, "20 eV": 3.23, "30 eV": 7.24, "50 eV": 11.1, "70 eV": 12.3, "100 eV": 12.5, "200 eV": 10.5, "500 eV": 6.48, "1000 eV": 4.02}, "its_peak": {"eV": 88, "Å²": 12.5}, "BEB_rate_coefficient_for_Maxwellian_electrons_m³_per_s": {"kT = 2 eV": {"value": 3.1e-16, "with_the_methods'_highest_and_lowest_ionisation_energies": [2.7e-16, 3.1e-16]}, "kT = 3 eV": {"value": 2e-15, "with_the_methods'_highest_and_lowest_ionisation_energies": [1.9e-15, 2e-15]}, "kT = 5 eV": {"value": 1.3e-14, "with_the_methods'_highest_and_lowest_ionisation_energies": [1.2e-14, 1.3e-14]}, "kT = 10 eV": {"value": 7.2e-14, "with_the_methods'_highest_and_lowest_ionisation_energies": [7.1e-14, 7.2e-14]}}, "on_G₀W₀'s_levels": {"G₀W₀_levels_[binding_eV,kinetic_eV,electrons,make-up]": [[8.7, 21.2, 1, "64% Si 3p"], [11.8, 56.4, 2, "34% C 2p, 34% F 2p"], [12.0, 29.1, 2, "68% C 2p"], [14.6, 46.5, 3, "42% C 2p, 29% F 2p"], [14.6, 68.5, 1, "60% F 2p, 24% C 2p"], [14.7, 83.8, 1, "82% F 2p"], [14.8, 32.2, 2, "53% C 2p, 32% H 1s"], [14.9, 55.6, 1, "44% F 2p, 33% C 2p"], [15.0, 30.5, 1, "54% C 2p, 31% H 1s"], [15.2, 63.8, 2, "57% F 2p, 24% C 2p"], [15.4, 51.7, 1, "41% F 2p, 33% C 2p"], [15.4, 78.4, 2, "80% F 2p"], [15.5, 38.1, 1, "42% C 2p, 26% F 2p"], [16.0, 36.9, 1, "38% C 2p, 26% F 2p"], [16.4, 82.8, 4, "96% F 2p"], [19.4, 50.0, 2, "44% F 2p, 35% C 2p"], [19.6, 76.8, 4, "75% F 2p"], [22.8, 34.1, 2, "52% C 2s, 36% H 1s"], [22.9, 76.5, 2, "48% F 2p, 24% C 2s"], [23.5, 32.3, 2, "46% C 2s, 29% H 1s"], [37.6, 105.9, 4, "83% F 2s"], [40.2, 90.3, 2, "69% F 2s"], [279.6, 435.5, 4, "99% C 1s", "DFT's"], [285.6, 435.9, 2, "100% C 1s", "DFT's"], [674.4, 1012.8, 6, "100% F 1s", "DFT's"]], "BEB_cross_section_Å²": {"10 eV": 0.16, "12 eV": 0.414, "15 eV": 1.21, "20 eV": 3.87, "30 eV": 8.43, "50 eV": 12.6, "70 eV": 13.9, "100 eV": 14.0, "200 eV": 11.8, "500 eV": 7.26, "1000 eV": 4.49}, "its_peak": {"eV": 86, "Å²": 14.1}, "BEB_rate_coefficient_for_Maxwellian_electrons_m³_per_s": {"kT = 2 eV": 2.7e-16, "kT = 3 eV": 2.1e-15, "kT = 5 eV": 1.4e-14, "kT = 10 eV": 8.3e-14}, "agreement": "Its first level, at 8.66 eV, is 6% above ωB97M-V's vertical ionisation energy. Its peak is 13% above that on Hartree–Fock's levels, and its rate at kT = 3 eV is 3% above theirs."}, "in_ωB97M-V": {"dipole_moment_D": 3.05, "mean_polarisability_Å³": 10.6}, "atoms_in_ωB97X-D3(BJ)_Å": "Si 0.000 0.000 0.000; C -0.075 0.158 1.860; H -0.785 -0.564 2.291; H 0.914 -0.017 2.310; H -0.406 1.174 2.134; C 1.103 1.266 -0.820; H 0.771 2.281 -0.545; H 1.065 1.174 -1.915; H 2.149 1.145 -0.497; F -1.893 0.262 -2.001; C -1.797 0.340 -0.649; F -2.712 -0.524 -0.140; F -2.223 1.590 -0.308", "run_times": ["ωB97X-D3(BJ) relaxations of a neutral species, with its vibrations, and its single points in four functionals and with spin–orbit coupling, and its ions at that structure, its Hartree–Fock orbitals and its dipole in small fields, in PySCF (13 atoms): 450 s on 8 vCPUs (AMD EPYC).", "ωB97X-D3(BJ) single points of a neutral and its cation, with the neutral's Hartree–Fock orbitals and G0W0 levels, in PySCF (13 atoms): 148 s on 4 vCPUs (Intel Xeon)."]}